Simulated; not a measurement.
{"formula": "Sc6Sn2N", "space_group": "Fm-3m", "property": "magnetic ground state among collinear orders", "method": {"name": "r²SCAN", "program": "dft", "known_error": "On metals with no moment on V to Ni or in an f shell in our tests, it told rightly whether a magnet has a net moment or is an antiferromagnet in 4 of 7, gave moments to 7 of 18 that have no magnetic order, and made weak magnets' moments several times too large. Its competing phases and elements may have used any of our builds. Put on one zero, their energies agreed within 0.13 meV per atom in nine of ten, but about one magnetic run in fifty ended in another state."}, "notes": ["The moments are spins alone, and a site's is that within a sphere whose radius is about 0.4 of its atom's shortest bond.", "The polarisation is averaged over about 0.1 eV.", "r²SCAN can give a metal moments that are too large, or that the real one lacks, and can choose the wrong order."], "caution": "Some of these results are doubtful; see the notes after them.", "values": {"magnetic_order": "ferromagnetic", "kind_of_order_is_decided_in_this_method": true, "net_moment_μB_per_formula_unit": 4.43, "magnetisation_T": 0.29, "site_moments_μB": {"Sc": 0.34, "Sn": -0.08, "N": -0.06}, "spin_polarisation_at_fermi_level_percent": 58, "list_of_orders": [{"order": "parallel spins", "energy_meV_per_magnetic_atom": 0}, {"order": "spins opposed in half of the Sc–Sc pairs at 3.16 Å and all at 4.46 Å (0.2 μB on Sc)", "energy_meV_per_magnetic_atom": 10.9}, {"order": "spins opposed in 2/3 of the Sc–Sc pairs at 3.16 Å and none at 4.46 Å (0.2 μB on only 2/3 of the Sc)", "energy_meV_per_magnetic_atom": 16.5}, {"order": "no moments", "energy_meV_per_magnetic_atom": 28}]}, "structure": {"cell": {"a": 8.978}, "sites": [["Sc", "24e", 0.2485, 0, 0], ["Sn", "8c", 0.25, 0.25, 0.25], ["N", "4a", 0, 0, 0]], "relaxed_in": "r²SCAN", "starting_structure": "a calculated one from the Alexandria database"}, "ground_state": {"method": "r²SCAN", "program": "dft", "energy_above_hull_meV_per_atom": 35}, "notes_on_the_results": {"notes": ["By their coarse meshes of k-points, the list's energies can be several meV off.", "The pairs that N bridges at over 140° are Sc–N–Sc at 4.46 Å (180°).", "This is the lowest state found from ten collinear starts. The list's distances and energies, per Sc, are from rougher runs with fewer k-points, on the structure relaxed from parallel spins. An order that turns over less often, as with two layers up and two down, or unevenly, as with one spin in four, lies closer to parallel spins, at +7.4 meV per Sc with the full k-points, but isn't counted as the best other state.", "Its bands and formation energy have no values with spin–orbit coupling, since the further runs for that didn't find the crystal's magnetic state again.", "The sizes of their spin moments in μB with the coupling, and in brackets without it, are: Sc 0.33 (0.33), net 4.42 (4.41) per formula unit."]}}